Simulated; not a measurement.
{"formula": "Ca2TiPt3Si4", "space_group": "P-4m2", "property": "Bader charges", "method": {"name": "r²SCAN, with Bader's analysis of the density", "program": "our DFT code", "known_error": "In our tests on over 100 crystals, our DFT code's and VASP's mean charges of an element differed by 0.01 e in the median, and by about 0.3 e at most, in perchlorates, where our DFT code's match a calculation with all the electrons."}, "notes": ["Sites are numbered by element in the order of the structure's list, and are given only where an element's atoms differ by 0.05 e or more.", "A Bader charge is not an oxidation state: in a salt it's usually smaller, and in an alloy it also counts how the atoms share the space.", "Our own script averages the atoms' charges, and gives any maximum of the density on a bond between two like atoms of a non-metal or metalloid to those atoms.", "Electrons between the atoms, as in an electride, count as an atom's unless the density has a maximum there.", "The values leave out spin–orbit coupling."], "structure": {"cell": {"a": 4.112, "c": 10.502}, "sites": [["Ca", "2g", 0, 0.5, 0.2538], ["Ti", "1a", 0, 0, 0], ["Pt", "1b", 0.5, 0.5, 0], ["Pt", "2g", 0, 0.5, 0.6221], ["Si", "1c", 0.5, 0.5, 0.5], ["Si", "1d", 0, 0, 0.5], ["Si", "2g", 0, 0.5, 0.8575]], "relaxed_in": "r²SCAN", "starting_structure": "a calculated one from the Alexandria database"}, "values": {"mean_charges_e": {"Ca": 1.42, "Ti": 1.35, "Pt": -1.92, "Si": 0.39}, "charges_of_unlike_sites_e": {"Pt1": -1.58, "Pt2": -2.09, "Si1": 1.14, "Si2": 1.14, "Si3": -0.36}, "mean_basin_volumes_Å3": {"Ca": 13.0, "Ti": 11.1, "Pt": 26.4, "Si": 15.3}}, "ground_state": {"method": "r²SCAN", "program": "our DFT code", "energy_above_hull_meV_per_atom": 49, "magnetic_order": "none"}, "run_times": {"this_property": ["Our DFT code, r²SCAN single point with Bader charges (10 atoms, 486 k-points): 36 s on 4 vCPUs (AMD EPYC)."]}}